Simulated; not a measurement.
{"formula": "Sc12Co5Zn", "space_group": "Immm", "property": "electric field gradients and quadrupole couplings", "method": {"name": "r²SCAN", "program": "dft", "known_error": "In our tests on 74 crystals, none a known magnet or with a U, 83 quadrupole couplings lay typically 10% from the measured ones, but small ones can be far off, and in four salts with nearly degenerate d orbitals Fe's Mössbauer splittings were mostly 1.6 to 3 times too large."}, "notes": ["The gradients are for atoms at rest. Vzz is the tensor's principal value of largest size. A coupling is the size of eQVzz/h, for the isotope's tabulated quadrupole moment Q (Stone, IAEA, INDC(NDS)-0833, 2021). A site's number counts its element's sites in the structure's order.", "The gradients are those of the magnetic state, whose order, uneven filling of the orbitals or slight distortion can give a site a gradient or an asymmetry that the structure's symmetry forbids. Where it makes a site's atoms differ, the largest is given. An NQR line leaves out the hyperfine field of that order, which would split it.", "The remaining notes are on the crystal's structure and ground state.", "r²SCAN puts the magnetic metals Cr, Fe and Co too low in energy beside many of their compounds, so one that has been made can seem unstable, most of all where that element is among its competing phases.", "r²SCAN can give a metal moments that are too large, or that the real one lacks, and can choose the wrong order."], "caution": "Some of these results are doubtful; see the notes after them.", "values": {"sites": {"Sc1": {"Vzz_1e21_V_per_m2": -0.51, "asymmetry": 0.54, "Vzz_axis": "at 13° to its shortest bond (to Co)", "isotope": "45Sc", "quadrupole_coupling_size_MHz": 2.69, "highest_NQR_line_MHz": 0.558}, "Sc2": {"Vzz_1e21_V_per_m2": 2.63, "asymmetry": 0.49, "Vzz_axis": "along b", "isotope": "45Sc", "quadrupole_coupling_size_MHz": 14.0, "highest_NQR_line_MHz": 2.92}, "Sc3": {"Vzz_1e21_V_per_m2": -3.03, "asymmetry": 0.33, "Vzz_axis": "towards a neighbouring Co", "isotope": "45Sc", "quadrupole_coupling_size_MHz": 16.1, "highest_NQR_line_MHz": 3.41}, "Co1": {"Vzz_1e21_V_per_m2": 3.13, "asymmetry": 0.55, "isotope": "59Co", "quadrupole_coupling_size_MHz": 31.8, "highest_NQR_line_MHz": 6.59}, "Co2": {"Vzz_1e21_V_per_m2": 5.24, "asymmetry": 0.21, "isotope": "59Co", "quadrupole_coupling_size_MHz": 53.2, "highest_NQR_line_MHz": 11.3}, "Co3": {"Vzz_1e21_V_per_m2": -3.98, "asymmetry": 0.77, "isotope": "59Co", "quadrupole_coupling_size_MHz": 40.5, "highest_NQR_line_MHz": 8.13}, "Zn": {"Vzz_1e21_V_per_m2": 3.61, "asymmetry": 0.39, "isotope": "67Zn", "quadrupole_coupling_size_MHz": 10.6, "highest_NQR_line_MHz": 3.1}}}, "structure": {"cell": {"a": 8.689, "b": 8.613, "c": 9.148}, "sites": [["Sc", "8l", 0, 0.3074, 0.3249], ["Sc", "8m", 0.1905, 0, 0.2334], ["Sc", "8n", 0.1795, 0.2748, 0], ["Co", "2a", 0, 0, 0], ["Co", "4e", 0.3432, 0, 0], ["Co", "4j", 0.5, 0, 0.3806], ["Zn", "2c", 0.5, 0.5, 0]], "relaxed_in": "r²SCAN", "starting_structure": "a calculated one from the Alexandria database"}, "ground_state": {"method": "r²SCAN", "program": "dft", "energy_above_hull_meV_per_atom": 31, "magnetic_order": "antiferromagnetic"}, "notes_on_the_results": {"notes": ["At Co1, Co2, Co3 and Zn, a coarser mesh of k-points may change the gradient by up to a quarter, or by 0.04 × 10²¹ V/m² where it is small."]}, "run_times": {"this_property": ["r²SCAN single point with electric field gradients, 2 runs (36 atoms, spin-polarised): 2.9 min (96 k-points) and 3.5 min (150 k-points) on 16 vCPUs (AMD EPYC)."]}}